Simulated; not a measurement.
{"formula": "Tl2In2CrCl6", "space_group": "C2/m", "property": "effective masses", "method": {"name": "r²SCAN+U+rVV10 without spin–orbit coupling or phonons, as the bare bands' conductivity masses, averaged over each edge's carriers at 300 K", "program": "The DFT code and BoltzTraP2 26.3.1"}, "notes": ["A carrier's mass is the harmonic mean over directions.", "The distance to the next band is the least at one k-point, among the states within 0.1 eV of the edge.", "The masses are averaged over magnetic domains.", "Spin–orbit coupling on its heavy atoms can change the masses markedly.", "The moments are held in their order, which a real crystal may have lost at 300 K. Another order, even of nearly the same energy, can halve or double a heavy mass.", "Values are capped at 50 mₑ. A heavier mass is only rough, and the interpolation's noise can make it far too light.", "These masses can depend strongly on the U, and with the same U two codes differed by a quarter in one of our tests. Real carriers in such a crystal may hop as small polarons, which are left out.", "The remaining notes are on the crystal's structure and ground state.", "In our tests on five chlorides and bromides, the gap in r²SCAN with a U was up to 1.5 eV too narrow.", "r²SCAN+U+rVV10 can choose the wrong magnetic order, or give one to a crystal that really has none."], "caution": "Some of these results are doubtful; see the notes after them.", "structure": {"cell": {"a": 8.231, "b": 11.634, "c": 7.193, "beta": 105.12}, "sites": [["Tl", "4g", 0, 0.2057, 0], ["In", "4h", 0, 0.3544, 0.5], ["Cr", "2c", 0, 0, 0.5], ["Cl", "4i", 0.1524, 0, 0.2563], ["Cl", "8j", 0.1979, 0.1574, 0.6923]], "relaxed_in": "r²SCAN+U+rVV10 (U = 1 eV on Cr)", "starting_structure": "a calculated one from the Alexandria database"}, "values": {"electron_mass_mₑ": 6.8, "electron_masses_by_direction_mₑ": {"at 2° from the normal to the ab plane": 4.2, "along b": 7.0, "at 2° from a": 16}, "electron_density_of_states_mass_mₑ": 6.2, "effective_density_of_conduction_states_at_300_K_per_cm3": 3.8e+20, "distance_to_the_next_conduction_band_of_its_spin_eV": 0.31, "hole_mass_mₑ": 15, "hole_masses_by_direction_mₑ": {"along b": 9.3, "at 6° from [101]": 13, "at 2° from [10−1]": "over 50"}, "hole_density_of_states_mass_mₑ": 11, "effective_density_of_valence_states_at_300_K_per_cm3": 9e+20, "distance_to_the_next_valence_band_of_its_spin_eV": 0.41}, "ground_state": {"method": "r²SCAN+U+rVV10", "program": "dft", "energy_above_hull_meV_per_atom": 73, "magnetic_order": "antiferromagnetic"}, "notes_on_the_results": {"notes": ["Holes: 9.33 mₑ along b, 12.8 at 6° from [101] and 91 at 2° from [10−1], with a harmonic mean of 15.3. Their density-of-states mass, with all bands and valleys, is 10.9 mₑ. At the edge's own wavevector, the next band of its spin lies 0.66 eV lower. Among the states within 0.1 eV of the edge, that vertical distance falls to about 0.41 eV.", "The gap of these bands, 1.27 eV, is well under HSE06's, 2.50, but HSE06 can overstate the gaps of such compounds, so either may be the nearer.", "The magnetic cell is twice as large as the crystal's primitive cell. That folds the bands, so the next band can be the same one, brought from another wavevector.", "The remaining notes are on the crystal's structure and ground state.", "The spins lie 7.1 Å or more apart and hardly couple, so they would be paramagnetic at all but the lowest temperatures."], "on_the_method": {"known_error": "We have no test on magnets or on bands as narrow as its electrons' and holes', whose masses depend strongly on the functional and the U, and whose real carriers often hop as small polarons."}}, "run_times": {"this_property": ["r²SCAN+U+rVV10 single point with band energies, 5 runs (22 atoms, 72 k-points, spin-polarised): from 44 s (bands at 2 k-points) to 4.1 min (bands at 320 k-points) on 16 vCPUs (Intel Xeon), summing to 13 min.", "BoltzTraP2, band interpolation and Boltzmann transport (22 atoms, 8 bands, 277 irreducible k-points): 3 s on 4 vCPUs (AMD EPYC).", "Together these used 3.6 vCPU-hours."]}}